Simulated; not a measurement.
{"material": "amorphous SiO₂/largely crystalline HfO₂ with an oxide layer of 50% Be and 50% Ce", "family": "dipole layers between amorphous silica and largely crystalline hafnia", "design": {"dopant": "Be", "codopant": "Ce", "share": 50}, "added_cations_1e14_per_cm2": {"Be": 3.63, "Ce": 3.63}, "method": "Learned potentials made this structure. NEP89 quenched the two films, and PET-MAD relaxed them, and then, with every mass set to 25 u, melted the middle of the stack at 5000 K, held it at 3200 K for 4.5 ps, cooled it to 1400 K in 9 ps and then to 100 K, and relaxed it. r²SCAN at 500 eV (PAW, Γ point, dipole correction) then relaxed it for up to 12 steps, towards 0.12 eV/Å. Atoms tagged 0 stayed where the potentials put them, and those tagged 2 moved as one body. The undoped stacks' and crystalline oxides' values were calculated beforehand in the DFT code, with the same PAW files. A threshold shift is the vacuum step of a blank, which is the same stack with a layer of HfO₂, less this stack's.", "check_against_measurements": "This method missed its check: for six elements, differences between mean shifts were 0.32 V off, where 0.25 was allowed and predicting no change gives 0.44. That supports a large change's direction, and not its size. The other quantities are unchecked. No measured shift was compared for Be. No measured shift was compared for Ce.", "limits": "There is no silicon channel, gate metal or fixed charge, and the layer was put at the interface by hand. The potentials have no explicit long-range electrostatics. PET-MAD's energies favour large dipoles more than r²SCAN's do, so it probably exaggerates differences between layers. The slab's free faces can set its gap. The melt's height is fixed by an assumed volume for each oxide, which the added thickness mostly repeats.", "note": "This is one small glass. Its step scatters from glass to glass by 0.6 to 1.2 V, depending on the layer, so only the mean of many is a prediction. A state's shares are as the DFT code divides it among the atoms, and another division would give other shares.", "zero_of_the_shifts": "The blank only adds HfO₂ to HfO₂, which should shift nothing, yet its vacuum step lies 0.26 ± 0.05 V from that of the stack with no layer, for an unknown cause. So the zero of these shifts is unsure by about that much, and those from the blank were mostly more negative than the measured ones.", "threshold_shift_of_all_cells_V": {"mean": -0.338, "standard_error": 0.061, "cells": 125, "mean_from_the_stack_with_no_layer": -0.088}, "r2SCAN": {"vacuum_step_hafnia_less_silica_eV": -1.242, "slab_gap_eV": 1.06, "highest_filled_state_shares": {"O": 0.95, "Si": 0.02, "Hf": 0.01, "Ce": 0.0, "Be": 0.01}, "lowest_empty_state_shares": {"O": 0.03, "Si": 0.0, "Hf": 0.0, "Ce": 0.97, "Be": 0.0}, "threshold_shift_V": 0.244, "largest_force_left_eV_per_angstrom": 0.046, "dopants": {"Be": {"effective_coordination_number": 3.24, "oxygen_bond_angstrom": 1.576, "share_of_its_oxygens_on_Si": 0.62, "share_of_its_oxygens_on_Hf": 0.62}, "Ce": {"effective_coordination_number": 5.05, "oxygen_bond_angstrom": 2.258, "share_of_its_oxygens_on_Si": 0.19, "share_of_its_oxygens_on_Hf": 0.76}}, "Si_O_Si_bridges": 41, "oxygens_on_one_Si": 14, "O_O_bonds": 0}, "structure_from_the_learned_potentials": {"cell_angstrom": [10.5, 10.5, 29.0], "elements": "O O Si Si Si Si O Si O O O Si O O O O O O O O Si Si Si Si O O O O O O O Si O O O O O O Si O Si O O O Si Si Si Si O O Si Si Si O O O Si O O O O O O Si Si Si O O O O O O Hf O O O Hf O Hf O O Hf Hf O Hf O O O O Hf O Hf Hf O O O O O O O O O O O O O O O O Hf O O Hf Hf O Hf O O O O Hf Hf Hf O Hf Hf Hf Hf O O O O O O Hf O O O O Hf Hf O O Hf O O O Ce O Ce O Be Ce Be O Be O Ce O O O Be O O", "tags": "01000011111001110101001001000010001001101101101111101111101100010011000011211122222122212221112211222121211111121222211212121221121122211211212111111111111111111111", "positions_angstrom": [[1.488, 1.186, 7.202], [3.176, 1.328, 10.153], [5.208, 3.607, 6.547], [2.001, 6.512, 8.767], [0.108, 1.765, 7.897], [2.524, 10.424, 6.977], [1.378, 3.348, 10.851], [8.608, 2.924, 13.278], [5.234, 4.771, 12.509], [9.202, 1.408, 13.438], [7.156, 2.955, 12.579], [10.142, 4.735, 8.197], [2.964, 9.984, 8.495], [9.667, 8.566, 10.67], [4.704, 9.65, 10.489], [0.253, 0.384, 17.504], [0.076, 7.246, 5.403], [2.643, 8.026, 19.354], [6.92, 10.474, 6.415], [6.934, 8.177, 10.591], [5.449, 0.636, 6.749], [6.545, 5.991, 6.688], [4.311, 5.8, 11.673], [3.738, 6.014, 6.411], [5.057, 3.62, 8.163], [6.663, 4.097, 10.335], [7.717, 6.801, 5.932], [5.443, 2.107, 6.07], [2.614, 6.814, 5.579], [1.752, 9.341, 6.045], [2.218, 7.135, 10.208], [5.653, 4.68, 9.226], [9.348, 0.839, 7.388], [1.266, 7.563, 7.771], [7.98, 10.357, 11.405], [9.539, 5.99, 7.376], [3.376, 6.123, 7.996], [5.861, 9.429, 12.773], [10.465, 4.188, 10.996], [9.103, 8.836, 6.518], [5.615, 8.646, 11.376], [0.443, 1.482, 9.461], [10.342, 3.314, 7.416], [9.688, 3.559, 12.264], [6.702, 4.362, 11.935], [9.23, 7.217, 6.332], [0.252, 0.733, 13.293], [8.195, 6.41, 13.678], [4.441, 5.302, 10.138], [9.5, 4.268, 9.657], [1.625, 1.752, 10.577], [4.172, 0.146, 9.374], [4.775, 3.591, 16.907], [0.318, 5.7, 11.423], [2.815, 5.789, 12.317], [1.244, 7.936, 12.471], [1.593, 6.622, 11.615], [7.96, 9.428, 8.612], [1.145, 1.003, 11.954], [9.849, 7.669, 16.248], [6.523, 4.466, 6.121], [3.907, 4.44, 5.984], [3.986, 0.092, 6.229], [8.22, 9.193, 10.276], [1.427, 7.761, 6.155], [8.323, 10.082, 7.186], [7.702, 5.563, 12.354], [4.738, 7.354, 11.8], [5.176, 6.732, 6.221], [1.083, 5.178, 8.807], [6.45, 5.825, 8.339], [5.37, 0.556, 8.368], [7.574, 1.352, 19.352], [3.414, 4.179, 16.074], [7.584, 4.27, 21.775], [8.074, 7.99, 13.44], [5.814, 6.859, 16.222], [9.165, 5.646, 19.882], [7.584, 8.05, 23.154], [0.589, 6.804, 21.572], [4.084, 4.275, 21.784], [5.835, 5.386, 22.058], [4.082, 8.053, 23.159], [4.165, 4.078, 18.37], [5.834, 0.142, 22.066], [0.584, 4.274, 21.784], [9.334, 1.504, 23.546], [7.603, 9.661, 18.042], [2.333, 1.509, 23.554], [4.084, 2.805, 23.178], [5.834, 1.506, 23.544], [0.849, 7.094, 19.459], [7.724, 4.845, 18.75], [1.8, 2.459, 18.407], [2.334, 9.202, 23.591], [2.334, 3.954, 23.597], [4.326, 10.224, 17.486], [1.021, 1.151, 14.645], [9.33, 3.95, 23.596], [0.587, 9.528, 21.774], [4.076, 1.556, 21.591], [8.705, 4.678, 16.901], [2.332, 6.759, 23.537], [4.24, 6.625, 17.436], [7.582, 1.552, 21.589], [8.456, 10.201, 15.55], [6.934, 3.163, 19.322], [6.026, 5.616, 19.926], [9.841, 8.3, 18.948], [6.331, 0.182, 16.431], [7.578, 1.583, 17.276], [4.072, 6.804, 21.573], [10.426, 5.824, 15.934], [0.586, 8.052, 23.159], [5.836, 9.198, 23.586], [2.334, 0.148, 22.072], [7.584, 9.524, 21.768], [7.188, 6.734, 17.852], [5.309, 8.141, 19.528], [4.082, 9.529, 21.774], [9.44, 9.344, 17.093], [0.584, 2.805, 23.178], [4.032, 9.704, 19.355], [9.335, 6.754, 23.526], [0.565, 1.228, 19.397], [9.334, 5.385, 22.058], [2.334, 5.392, 22.063], [4.211, 6.337, 19.355], [5.857, 0.24, 19.917], [5.837, 3.951, 23.597], [8.382, 3.446, 14.789], [2.289, 0.17, 19.928], [5.832, 6.757, 23.524], [0.586, 1.556, 21.591], [7.584, 2.803, 23.174], [2.35, 5.413, 19.838], [9.28, 0.318, 20.001], [9.333, 9.195, 23.584], [4.844, 2.011, 16.534], [7.91, 9.966, 13.452], [9.336, 0.142, 22.067], [6.337, 0.578, 14.452], [7.582, 6.798, 21.57], [2.142, 4.283, 17.885], [3.737, 10.186, 14.373], [9.656, 5.897, 14.099], [6.006, 8.74, 15.913], [9.587, 2.422, 16.604], [0.868, 5.934, 17.859], [2.748, 8.089, 14.404], [4.281, 6.559, 14.808], [5.154, 10.327, 13.806], [2.674, 0.628, 16.134], [10.424, 8.723, 11.997], [9.549, 2.555, 18.76], [3.222, 5.521, 15.322], [0.689, 3.836, 16.36], [7.5, 8.012, 19.545], [10.14, 9.735, 13.161], [1.967, 9.181, 15.978], [7.218, 5.941, 14.928], [7.545, 4.546, 15.716], [1.825, 6.198, 15.218], [6.137, 4.43, 16.583]]}, "structure_after_r2SCAN": {"cell_angstrom": [10.5, 10.5, 29.0], "elements": "O O Si Si Si Si O Si O O O Si O O O O O O O O Si Si Si Si O O O O O O O Si O O O O O O Si O Si O O O Si Si Si Si O O Si Si Si O O O Si O O O O O O Si Si Si O O O O O O Hf O O O Hf O Hf O O Hf Hf O Hf O O O O Hf O Hf Hf O O O O O O O O O O O O O O O O Hf O O Hf Hf O Hf O O O O Hf Hf Hf O Hf Hf Hf Hf O O O O O O Hf O O O O Hf Hf O O Hf O O O Ce O Ce O Be Ce Be O Be O Ce O O O Be O O", "tags": "01000011111001110101001001000010001001101101101111101111101100010011000011211122222122212221112211222121211111121222211212121221121122211211212111111111111111111111", "positions_angstrom": [[1.488, 1.186, 7.202], [3.222, 1.346, 10.124], [5.208, 3.607, 6.547], [2.001, 6.512, 8.767], [0.108, 1.765, 7.897], [2.524, 10.424, 6.977], [1.459, 3.366, 10.784], [8.694, 2.859, 13.173], [5.35, 4.782, 12.487], [9.286, 1.35, 13.329], [7.233, 2.92, 12.507], [10.142, 4.735, 8.197], [2.964, 9.984, 8.495], [9.714, 8.494, 10.621], [4.718, 9.641, 10.482], [0.515, 0.336, 17.32], [0.076, 7.246, 5.403], [2.919, 7.994, 19.165], [6.92, 10.474, 6.415], [6.968, 8.142, 10.549], [5.449, 0.636, 6.749], [6.545, 5.991, 6.688], [4.381, 5.787, 11.677], [3.738, 6.014, 6.411], [5.057, 3.62, 8.163], [6.682, 4.048, 10.283], [7.717, 6.801, 5.932], [5.443, 2.107, 6.07], [2.614, 6.814, 5.579], [1.752, 9.341, 6.045], [2.259, 7.116, 10.207], [5.653, 4.68, 9.226], [9.348, 0.839, 7.388], [1.266, 7.563, 7.771], [8.063, 10.328, 11.339], [9.539, 5.99, 7.376], [3.376, 6.123, 7.996], [5.962, 9.372, 12.733], [10.532, 4.177, 10.941], [9.103, 8.836, 6.518], [5.658, 8.628, 11.329], [0.459, 1.487, 9.462], [10.342, 3.314, 7.416], [9.786, 3.49, 12.189], [6.788, 4.333, 11.868], [9.23, 7.217, 6.332], [0.341, 0.708, 13.228], [8.39, 6.355, 13.51], [4.462, 5.299, 10.143], [9.511, 4.264, 9.652], [1.677, 1.769, 10.535], [4.172, 0.146, 9.374], [5.035, 3.588, 16.745], [0.378, 5.68, 11.396], [2.884, 5.738, 12.309], [1.326, 7.896, 12.459], [1.664, 6.576, 11.613], [7.96, 9.428, 8.612], [1.255, 1.024, 11.927], [10.148, 7.674, 16.007], [6.523, 4.466, 6.121], [3.907, 4.44, 5.984], [3.986, 0.092, 6.229], [8.273, 9.142, 10.236], [1.427, 7.761, 6.155], [8.323, 10.082, 7.186], [7.842, 5.509, 12.212], [4.754, 7.357, 11.779], [5.176, 6.732, 6.221], [1.083, 5.178, 8.807], [6.45, 5.825, 8.339], [5.37, 0.556, 8.368], [7.871, 1.339, 19.161], [3.692, 4.196, 15.891], [7.892, 4.253, 21.552], [8.266, 7.93, 13.274], [6.084, 6.867, 16.046], [9.477, 5.626, 19.661], [7.893, 8.034, 22.931], [0.897, 6.788, 21.349], [4.392, 4.259, 21.561], [6.143, 5.37, 21.835], [4.39, 8.037, 22.936], [4.407, 4.068, 18.198], [6.143, 0.126, 21.843], [0.892, 4.258, 21.561], [9.642, 1.488, 23.323], [7.872, 9.633, 17.853], [2.641, 1.493, 23.331], [4.392, 2.789, 22.955], [6.142, 1.49, 23.321], [1.125, 7.059, 19.246], [8.005, 4.845, 18.56], [2.099, 2.352, 18.033], [2.642, 9.185, 23.368], [2.642, 3.938, 23.374], [4.546, 10.211, 17.298], [1.065, 1.138, 14.606], [9.639, 3.934, 23.373], [0.895, 9.512, 21.551], [4.385, 1.54, 21.368], [8.992, 4.686, 16.713], [2.641, 6.743, 23.314], [4.505, 6.605, 17.24], [7.891, 1.536, 21.366], [8.654, 10.161, 15.398], [7.242, 3.146, 19.115], [6.325, 5.607, 19.697], [10.1, 8.253, 18.729], [6.57, 0.184, 16.284], [7.87, 1.558, 17.092], [4.38, 6.788, 21.35], [10.664, 5.805, 15.746], [0.894, 8.035, 22.936], [6.144, 9.181, 23.363], [2.642, 0.131, 21.848], [7.892, 9.508, 21.544], [7.478, 6.736, 17.635], [5.588, 8.108, 19.305], [4.39, 9.512, 21.551], [9.705, 9.311, 16.897], [0.892, 2.788, 22.955], [4.322, 9.672, 19.175], [9.643, 6.738, 23.303], [0.858, 1.202, 19.188], [9.642, 5.369, 21.835], [2.642, 5.375, 21.84], [4.485, 6.303, 19.152], [6.164, 0.21, 19.687], [6.145, 3.935, 23.374], [8.536, 3.386, 14.683], [2.586, 0.161, 19.695], [6.14, 6.741, 23.301], [0.894, 1.54, 21.368], [7.892, 2.786, 22.951], [2.61, 5.379, 19.622], [9.592, 0.291, 19.774], [9.641, 9.179, 23.361], [5.074, 2.005, 16.388], [8.039, 9.902, 13.355], [9.644, 0.125, 21.844], [6.513, 0.599, 14.323], [7.89, 6.782, 21.347], [2.398, 4.248, 17.677], [3.882, 10.257, 14.271], [9.849, 5.837, 13.933], [6.243, 8.746, 15.723], [9.883, 2.388, 16.388], [1.142, 5.903, 17.643], [2.957, 8.103, 14.284], [4.514, 6.595, 14.635], [5.312, 10.349, 13.721], [2.879, 0.652, 16.053], [10.5, 8.661, 11.934], [9.888, 2.554, 18.548], [3.475, 5.545, 15.147], [0.96, 3.826, 16.116], [7.778, 8.014, 19.348], [10.261, 9.707, 13.066], [2.203, 9.174, 15.878], [7.432, 5.898, 14.774], [7.792, 4.524, 15.588], [2.078, 6.214, 15.046], [6.408, 4.406, 16.466]]}, "run_times": ["melt and quench of 2 cells with the learned potential PET-MAD, 64 runs (164 atoms): 2,115 to 5,025 s each on 4 vCPUs (AMD EPYC, Intel Xeon).", "r²SCAN relaxation, 128 runs (164 atoms): 393 to 2,494 s each on 16 vCPUs (AMD EPYC, Intel Xeon).", "HSE06 single point, 4 runs (164 atoms): 397 to 763 s each on 16 vCPUs (AMD EPYC)."]}